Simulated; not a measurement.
{"formula": "La2Mg4NiIr", "space_group": "Amm2", "property": "electric field gradients and quadrupole couplings", "method": {"name": "r²SCAN", "program": "our DFT code", "known_error": "These runs use's own PAW data, which differ from the ground state's."}, "notes": ["The gradients are for atoms at rest. Vzz is the tensor's principal value of largest size. A coupling is the size of eQVzz/h, for the isotope's tabulated quadrupole moment Q (Stone, IAEA, INDC(NDS)-0833, 2021). A site's number counts its element's sites in the structure's order.", "Spin–orbit coupling is left out, which can move the gradients at and beside Ir. In our tests it moved some heavy elements' by next to nothing, and Bi's in Bi₂Se₃ by over half."], "caution": "Some of these results are doubtful; see the notes after them.", "structure": {"cell": {"a": 8.42, "b": 4.181, "c": 10.279}, "sites": [["La", "2a", 0, 0, 0], ["La", "2b", 0.5, 0, 0.1245], ["Mg", "4c", 0.1935, 0, 0.7176], ["Mg", "4c", 0.3044, 0, 0.4034], ["Ni", "2a", 0, 0, 0.2858], ["Ir", "2b", 0.5, 0, 0.8352]], "relaxed_in": "r²SCAN", "starting_structure": "a calculated one from the Open Quantum Materials Database"}, "values": {"sites": {"La1": {"Vzz_1e21_V_per_m2": 4.0, "asymmetry": 0.99, "isotope": "139La", "quadrupole_coupling_size_MHz": 19.9, "highest_NQR_line_MHz": 3.82}, "La2": {"Vzz_1e21_V_per_m2": 5.59, "asymmetry": 0.88, "isotope": "139La", "quadrupole_coupling_size_MHz": 27.8, "highest_NQR_line_MHz": 5.47}, "Mg1": {"Vzz_1e21_V_per_m2": -1.22, "asymmetry": 0.35, "isotope": "25Mg", "quadrupole_coupling_size_MHz": 5.85, "highest_NQR_line_MHz": 1.72}, "Mg2": {"Vzz_1e21_V_per_m2": 0.91, "asymmetry": 0.21, "isotope": "25Mg", "quadrupole_coupling_size_MHz": 4.37, "highest_NQR_line_MHz": 1.3}, "Ni": {"Vzz_1e21_V_per_m2": 5.13, "asymmetry": 0.63, "isotope": "61Ni", "quadrupole_coupling_size_MHz": 20.1, "highest_NQR_line_MHz": 10.7}, "Ir": {"Vzz_1e21_V_per_m2": -28.2, "asymmetry": 0.97, "isotope": "191Ir", "quadrupole_coupling_size_MHz": 556, "highest_NQR_line_MHz": 319}}}, "ground_state": {"method": "r²SCAN", "program": "our DFT code", "energy_above_hull_meV_per_atom": 1, "magnetic_order": "none"}, "notes_on_the_results": {"notes": ["By Löwdin's projections in our DFT code, Ir's d orbitals hold 8.50 electrons, and dxy + dx²−y² − (dxz + dyz)/2 − dz² is −0.06, with z along the axis of Vzz. These counts move charge from anions to cations, so they compare only between sites with like neighbours, and to about 0.03 electron. A positive imbalance makes Vzz more positive, but uneven p orbitals, which aren't counted, often outweigh it.", "The gradient at Ir is less sure than the known error says.", "The gradient at Ni is less sure than the known error says. In our repeats of gradients over 0.3 × 10²¹ V/m² that passed our other checks, our DFT code's and VASP's sizes differed by over a quarter at 17 of 48 sites of Ni, against 4% of the sites of most other elements.", "At La1, La2, Mg1, Mg2 and Ni, a coarser mesh of k-points may change the gradient by up to a quarter, or by 0.04 × 10²¹ V/m² where it is small.", "Where the asymmetry is near 1, Vzz's sign and axis say little."]}, "run_times": {"this_property": ["Our DFT code, r²SCAN single point with electric field gradients (8 atoms, 2,240 k-points): 6.1 min on 4 vCPUs (Intel Xeon).", "Our DFT code, r²SCAN single point with electric field gradients on a coarser k-mesh as a check (8 atoms, 1,024 k-points): 2.4 min on 4 vCPUs (Intel Xeon).", "Our DFT code, r²SCAN single point (8 atoms, 480 k-points): 43 s on 4 vCPUs (AMD EPYC).", "Together these used 37 vCPU-minutes."]}}